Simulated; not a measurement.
{"formula": "Ag2CuF6", "space_group": "P2_1/c", "property": "electronic permittivity and Born charges", "method": {"name": "HSE06 perturbation theory, with the ions held, on the structure from r²SCAN, in its magnetic order", "program": "dft", "known_error": "In our tests of HSE06 on 15 magnetic insulators, beside four in which it gave no value or didn't finish, the electronic permittivity was typically 6% from the measured one, and no crystal's mean error was much over 10%, except in two compounds of Eu, whose values were 20 and 51% too high, but no tested crystal had a moment on a 4d or 5d metal."}, "notes": ["The indices and the reflectance, at normal incidence, hold well below the gap and above the vibrations, and the polarisability is by Clausius and Mossotti's relation. A single permittivity is a mean over directions, and the single index and the reflectance follow from the mean electronic permittivity. The principal indices are listed lowest first, and the birefringence is their spread.", "Tensors have x along a and y in the plane of a and b, and a Born tensor is that of the atom at its site's listed position, with a row for each direction of the field. An element's sites are numbered in the structure's order.", "The structure's stability wasn't tested in HSE06.", "The remaining notes are on the crystal's structure and ground state.", "r²SCAN can choose the wrong magnetic order, or give one to a crystal that really has none."], "caution": "Some of these results are doubtful; see the notes after them.", "values": {"electronic_permittivity": 3.55, "refractive_index": 1.88, "principal_refractive_indices": [1.739, 1.927, 1.98], "birefringence": 0.242, "reflectance_below_the_gap": 0.094, "electronic_polarisability_Å3_per_formula_unit": 13.4, "electronic_permittivity_tensor": [[3.61, 0, -0.43], [0, 3.71, 0], [-0.43, 0, 3.34]], "born_charges_e": [{"site": "Ag", "mean": 2.41, "tensor": [[2.4, 0.45, -0.49], [0.44, 2.54, 0.28], [-0.41, 0.06, 2.28]]}, {"site": "Cu", "mean": 2.38, "tensor": [[2.43, 0.19, -0.4], [0.11, 2.46, 0.54], [-0.32, -0.09, 2.25]]}, {"site": "F1", "mean": -1.23, "tensor": [[-1.26, -0.7, 0.16], [-0.72, -1.37, 0.29], [0.17, 0.21, -1.05]]}, {"site": "F2", "mean": -1.13, "tensor": [[-1.12, 0.59, 0.26], [0.56, -1.11, -0.12], [0.17, -0.21, -1.15]]}, {"site": "F3", "mean": -1.24, "tensor": [[-1.24, -0.74, 0.26], [-0.74, -1.29, 0.41], [0.23, 0.33, -1.2]]}]}, "structure": {"cell": {"a": 4.849, "b": 4.848, "c": 11.042, "beta": 109.87}, "sites": [["Ag", "4e", 0.3325, 0.0141, 0.3348], ["Cu", "2a", 0, 0, 0], ["F", "4e", 0.0706, 0.6859, 0.3617], ["F", "4e", 0.2589, 0.2167, 0.4921], ["F", "4e", 0.3548, 0.6761, 0.6616]], "relaxed_in": "r²SCAN", "starting_structure": "a calculated one from the Open Quantum Materials Database"}, "ground_state": {"method": "r²SCAN", "program": "dft", "energy_above_hull_meV_per_atom": 19, "magnetic_order": "antiferromagnetic"}, "notes_on_the_results": {"notes": ["Where the gap without exact exchange is narrow or closed, as it is here, HSE06's electronic permittivity can be far off.", "The remaining notes are on the crystal's structure and ground state.", "The crystal's relaxation began in space group P4_2/mnm with 18 atoms in the primitive cell, and didn't keep that symmetry.", "Against the structure on which the magnetic orders were first compared, the lowest one's relaxation strains the crystal by up to 6.4% and shifts atoms by up to 0.21 Å.", "Without a U, the gap in r²SCAN of a compound with moments on an open d shell can be several times too narrow."]}, "run_times": {"this_property": ["HSE06 single point (36 atoms, 24 k-points, spin-polarised): 1.7 min on 16 vCPUs (AMD EPYC).", "HSE06 DFPT permittivity and Born charges with their ground state (36 atoms, 24 k-points, spin-polarised): 2.4 h on 32 vCPUs (AMD EPYC).", "Together these used 77 vCPU-hours."]}}